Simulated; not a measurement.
{"formula": "La4N2Te3", "space_group": "Pnma", "property": "dielectric response", "method": {"name": "r²SCAN perturbation theory for the field, and r²SCAN+rVV10 finite displacements for the vibrations, at 0 K", "program": "dft", "known_error": "In our tests against measurements, in r²SCAN, electronic permittivities of main-group and closed-shell compounds were typically 4% too high (65 crystals), and static ones under 20 were 4% off (85, mostly measured at room temperature)."}, "notes": ["In our tests on crystals that have gaps under 1.5 eV and no Pb or Bi, the electronic permittivity was up to 40% off.", "The indices and the reflectance, at normal incidence, hold well below the gap and above the vibrations, and the polarisability is by Clausius and Mossotti's relation. A single permittivity is a mean over directions, and the single index and the reflectance follow from the mean electronic permittivity. The principal indices are listed lowest first, and the birefringence is their spread.", "Tensors have x along a and y in the plane of a and b, and a Born tensor is that of the atom at its site's listed position, with a row for each direction of the field. An element's sites are numbered in the structure's order.", "The listed frequencies are harmonic, at Γ and transverse, with each degenerate set given once. Stability away from Γ wasn't calculated.", "The values leave out spin–orbit coupling.", "The remaining notes are on the crystal's structure and ground state.", "Without spin–orbit coupling, a narrow gap in r²SCAN+rVV10 of a compound of Sb, Te, Hg or Tl can be too wide as well as too narrow."], "caution": "Some of these results are doubtful; see the notes after them.", "values": {"static_permittivity": 19.8, "electronic_permittivity": 7.96, "ionic_permittivity": 11.9, "refractive_index": 2.82, "principal_refractive_indices": [2.778, 2.803, 2.883], "birefringence": 0.105, "reflectance_below_the_gap": 0.227, "electronic_polarisability_Å3_per_formula_unit": 42.9, "static_permittivity_tensor": [[16.2, 0, 0], [0, 26.0, 0], [0, 0, 17.3]], "electronic_permittivity_tensor": [[7.72, 0, 0], [0, 8.31, 0], [0, 0, 7.86]], "born_charges_e": [{"site": "La1", "mean": 3.85, "tensor": [[3.33, 0, 0.7], [0, 4.78, 0], [0.57, 0, 3.45]]}, {"site": "La2", "mean": 4.09, "tensor": [[4.6, 0, -0.25], [0, 3.94, 0], [-0.52, 0, 3.72]]}, {"site": "La3", "mean": 4.15, "tensor": [[3.61, 0.02, -0.54], [-0.03, 4.53, -0.21], [-0.63, -0.28, 4.31]]}, {"site": "N", "mean": -4.23, "tensor": [[-3.79, -0.11, -0.08], [0.04, -5.01, 0.22], [-0.05, -0.08, -3.89]]}, {"site": "Te1", "mean": -2.69, "tensor": [[-2.6, 0, -0.35], [0, -2.59, 0], [0.03, 0, -2.87]]}, {"site": "Te2", "mean": -2.54, "tensor": [[-2.48, -0.06, 0.06], [-0.15, -2.59, -0.13], [0.03, 0.09, -2.56]]}], "infrared_active_frequencies_cm-1": [45, 56, 62, 67, 70, 75, 79, 85, 86, 86, 88, 94, 97, 98, 104, 105, 106, 107, 113, 120, 123, 126, 132, 134, 138, 140, 156, 175, 188, 196, 321, 332, 410, 424, 428, 429, 466, 514, 540], "permittivity_that_each_adds": [1.49, 0.02, 0.19, 0.15, 0.06, 0.02, 0.03, 0.0, 0.62, 0.09, 1.69, 0.01, 0.35, 0.01, 1.51, 0.02, 0.03, 0.54, 0.26, 0.26, 0.15, 0.07, 0.12, 0.25, 0.01, 0.01, 0.1, 0.0, 0.0, 0.01, 1.74, 0.0, 0.44, 0.69, 0.41, 0.37, 0.1, 0.04, 0.01], "other_optical_frequencies_cm-1": [41, 47, 50, 50, 56, 57, 58, 59, 65, 67, 70, 76, 81, 82, 82, 83, 86, 88, 89, 92, 92, 93, 93, 94, 96, 99, 101, 102, 103, 107, 108, 110, 111, 114, 116, 117, 117, 124, 126, 128, 140, 141, 141, 159, 160, 162, 166, 186, 187, 204, 210, 300, 301, 319, 320, 321, 334, 346, 346, 429, 434, 435, 482, 493, 550, 552], "highest_polar_longitudinal_frequency_cm-1": 542}, "structure": {"cell": {"a": 7.476, "b": 11.813, "c": 11.641}, "sites": [["La", "4c", 0.0885, 0.25, 0.1589], ["La", "4c", 0.2217, 0.25, 0.5297], ["La", "8d", 0.1479, 0.0508, 0.8906], ["N", "8d", 0.0553, 0.6218, 0.9664], ["Te", "4c", 0.4185, 0.25, 0.7701], ["Te", "8d", 0.0684, 0.5769, 0.6359]], "relaxed_in": "r²SCAN+rVV10", "starting_structure": "a calculated one from the Materials Project"}, "ground_state": {"method": "r²SCAN+rVV10", "program": "dft", "energy_above_hull_meV_per_atom": 0, "magnetic_order": "none"}, "notes_on_the_results": {"notes": ["The least direct gap is only 1.30 eV in r²SCAN+rVV10, whose gaps are usually too narrow, so the electronic permittivity and the figures that grow with it may be too large. In our tests r²SCAN's ε∞ was 7% above measurement in GaAs, but 29% in Cu₂O, whose band edge has d states.", "Of the 11.9 that the ions add to the mean permittivity, 1.74 comes from the vibration at 321 cm⁻¹ (kinetic energy 96% N), 1.69 from that at 88 cm⁻¹ (62% Te and 37% La) and 1.51 from that at 104 cm⁻¹ (52% La and 47% Te). The lowest vibration that adds 0.1 or more is at 45 cm⁻¹ (62% La and 35% Te), and adds 1.49. The polar vibrations' mean frequency, weighted by what each adds and taken over inverse squares, is 89 cm⁻¹.", "The lowest optical vibration's kinetic energy is 83% La and 12% Te, and the highest one's 99% N.", "The structure's symmetry forbids piezoelectricity.", "The remaining notes are on the crystal's structure and ground state.", "Learned potentials relaxed some other structures of this formula and put them higher, and DFT didn't calculate them, so one may still be lower."]}, "run_times": {"this_property": ["r²SCAN+rVV10 finite-difference Γ-point phonons with their ground state (36 atoms, 24 k-points): 23 min on 16 vCPUs (Intel Xeon).", "r²SCAN DFPT permittivity and Born charges with their ground state (36 atoms, 24 k-points, further k-points of its own for the field's response): 2.0 min on 16 vCPUs (AMD EPYC).", "Together these used 6.6 vCPU-hours."]}}